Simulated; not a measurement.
{"material": "amorphous La₀.₆B₀.₄O₁.₅ on monolayer WS₂", "family": "amorphous insulators on monolayer channels", "design": {"channel": "WS2", "host": "La", "guest": "B", "share": 0.4, "nitrogen": 0}, "what": "one periodic stack of amorphous La₀.₆B₀.₄O₁.₅ and monolayer WS₂, with two interfaces", "formula": "La28W12B18H8O73S24", "method": "A stack is periodic, with one perfect trigonal prismatic sheet of 12 formula units between the two faces of a film of the insulator. The film was melted and quenched alone by the learned potential PET-MAD, with every mass set to 25 u, and four hydrogens on each face, which extra anions balance (two H₂O in an oxide). Restraints kept it within 21 Å, the anions apart, and each hydrogen on an anion near its face. That potential, with D3's dispersion, laid the sheet on the film and set the stack's height. Then r²SCAN+rVV10 relaxed its atoms for up to about eight steps at Γ, and r²SCAN at one other k-point lined up the sheet and the film's middle by the potentials at their atoms. The insulator's edges are medians over 6 cells of the glass alone, which PET-MAD quenched and r²SCAN relaxed. They are from PBE0 with 1/ε∞ of exact exchange, in one snapshot of PET-MAD's zero-point and 300 K vibrations. The sheet is cut from the 2H crystal, as r²SCAN+rVV10 relaxes that. Its edges are the free sheet's in HSE06, each moved as spin–orbit coupling moves r²SCAN's. The code is our DFT code, but for the crystal, the spin–orbit shifts and the glass's ε∞, which are VASP's.", "check_against_measurements": {"summary": "This method failed its check, against 20 barriers for holes by photoemission on MoS₂ and WS₂ of one or more layers. A change of insulator was 1.31 eV off (root mean square), where 0.5 was allowed and predicting no change gives 1.28. The values were 1.0 eV off, and the worst, one each of TiO₂ and ZnO, 2.5 eV. Three changes of channel on silica were 0.95 eV off, against 0.57. Six conduction edges by internal photoemission were from 0.4 eV too low to 1.4 eV too high. These figures are from before hydrogen was tethered to the anions in the melt. The channel's gap, which the barrier for electrons subtracts, is unchecked, as are the density, the permittivity and the bonds.", "properties": {}}, "caveats": ["The barriers rest on the dipoles of the film's faces, which the potential and the assumed amount of hydrogen set, and the standard errors leave that out. The potential feels no long-range field, and nothing keeps a film unpolarised. So a stack's barriers are for the film's middle, between faces whose own can differ by 2 eV. An insulator that is grown on a sheet may meet it quite differently, and its screening of the sheet's gap isn't included.", "A stack has a gap if r²SCAN gives it over 0.3 eV at its one k-point. The others are averaged in, and the mean is unsound if they are the majority.", "By our own rule, a cell is partly crystallised if its cations' strongest Bragg peak is over half a perfect crystal's. Glassy ones have 0.15 to 0.4 of it, and some lie between.", "The hybrid's gaps of these glasses can miss those of real films by about 2 eV either way. Silica's is 9.9 eV against a measured 8.9 (Afanas'ev and Stesmans, 2000).", "The quick quench leaves defects in some films, such as molecules of water, or silicon with under four anions."], "this_stack": {"electron_barrier_ev": 3.269, "hole_barrier_ev": 1.05, "r2scan_gap_at_one_k_point_ev": 2.201}, "mean_of_all_stacks": {"electron_barrier_ev": 3.421, "hole_barrier_ev": 0.895, "percent_with_a_gap": 100.0}, "partly_crystallised": false, "strongest_bragg_peak_of_the_cations": 0.21, "closest_pair_across_without_hydrogen": {"atoms": "S–O", "angstrom": 2.77}, "hydrogens_on_no_anion": 0, "oxygens_with_two_or_more_hydrogens": 0, "quench_ps": 15.0, "structure_from_learned_potential": {"lattice_angstrom": [[10.97, 0.0, 0.0], [-5.485, 9.5, 0.0], [0.0, 0.0, 26.205]], "sites_fractional": [["W", 0.1757, 0.6643, 0.0646], ["S", 0.8418, 0.3303, 0.0058], ["S", 0.8416, 0.33, 0.1244], ["W", 0.3424, 0.9979, 0.0655], ["S", 0.0086, 0.6642, 0.0056], ["S", 0.0097, 0.6643, 0.1246], ["W", 0.1759, 0.1643, 0.0655], ["S", 0.8424, 0.831, 0.0062], ["S", 0.8424, 0.8306, 0.1254], ["W", 0.3442, 0.4972, 0.0645], ["S", 0.0086, 0.1632, 0.0058], ["S", 0.0093, 0.1654, 0.1253], ["W", 0.5094, 0.8303, 0.0652], ["S", 0.1759, 0.4972, 0.0053], ["S", 0.179, 0.4987, 0.123], ["W", 0.5088, 0.3308, 0.0656], ["S", 0.176, 0.9975, 0.0059], ["S", 0.176, 0.9979, 0.1251], ["W", 0.6759, 0.6639, 0.0656], ["S", 0.3426, 0.3297, 0.0054], ["S", 0.3425, 0.3314, 0.125], ["W", 0.8431, 0.9975, 0.066], ["S", 0.5106, 0.6651, 0.0054], ["S", 0.5091, 0.6642, 0.125], ["W", 0.6745, 0.1632, 0.0652], ["S", 0.3429, 0.8313, 0.0058], ["S", 0.3419, 0.8297, 0.1246], ["W", 0.8422, 0.4977, 0.0653], ["S", 0.5086, 0.1645, 0.0063], ["S", 0.5089, 0.1639, 0.1252], ["W", 0.0094, 0.8312, 0.0655], ["S", 0.6759, 0.4976, 0.0058], ["S", 0.676, 0.4975, 0.1249], ["W", 0.0092, 0.3301, 0.0649], ["S", 0.6774, 0.9971, 0.0064], ["S", 0.6751, 0.9974, 0.1247], ["B", 0.4311, 0.0348, 0.2562], ["La", 0.2305, 0.0029, 0.6566], ["O", 0.8316, 0.9897, 0.5516], ["O", 0.1649, 0.6405, 0.5262], ["O", 0.4814, 0.1364, 0.686], ["O", 0.3373, 0.9163, 0.8102], ["B", 0.651, 0.1683, 0.5806], ["B", 0.4625, 0.7026, 0.6017], ["O", 0.1698, 0.2374, 0.5623], ["O", 0.3804, 0.545, 0.846], ["La", 0.8866, 0.2844, 0.2701], ["O", 0.6843, 0.308, 0.5791], ["O", 0.079, 0.0698, 0.4582], ["B", 0.9386, 0.9879, 0.6955], ["O", 0.7954, 0.4491, 0.2936], ["O", 0.5714, 0.0707, 0.2608], ["La", 0.4056, 0.5094, 0.6934], ["O", 0.3296, 0.8575, 0.6426], ["O", 0.7499, 0.6576, 0.5555], ["La", 0.246, 0.4809, 0.5341], ["O", 0.5333, 0.8333, 0.8596], ["La", 0.5, 0.264, 0.5158], ["O", 0.118, 0.3491, 0.3075], ["O", 0.8011, 0.9243, 0.4015], ["La", 0.9945, 0.9181, 0.5324], ["O", 0.0123, 0.671, 0.2856], ["La", 0.3114, 0.6986, 0.7932], ["La", 0.6871, 0.5117, 0.7883], ["O", 0.5061, 0.5048, 0.5269], ["O", 0.9547, 0.356, 0.6646], ["O", 0.8033, 0.6274, 0.2416], ["O", 0.4993, 0.1278, 0.424], ["O", 0.2589, 0.0527, 0.5021], ["O", 0.5652, 0.0785, 0.5436], ["La", 0.9497, 0.1799, 0.6115], ["La", 0.57, 0.1175, 0.8214], ["O", 0.5783, 0.4183, 0.3681], ["La", 0.5463, 0.9421, 0.6818], ["La", 0.4816, 0.5213, 0.4303], ["O", 0.9216, 0.1, 0.7054], ["La", 0.2603, 0.6754, 0.2469], ["B", 0.6334, 0.9901, 0.2468], ["B", 0.3959, 0.9874, 0.4279], ["O", 0.3209, 0.255, 0.4499], ["O", 0.8483, 0.2431, 0.353], ["O", 0.7506, 0.3547, 0.8371], ["O", 0.4072, 0.8907, 0.4589], ["B", 0.7233, 0.8062, 0.3721], ["O", 0.1192, 0.0762, 0.3545], ["O", 0.8876, 0.5676, 0.6269], ["La", 0.1837, 0.6684, 0.4324], ["O", 0.7934, 0.7555, 0.3419], ["O", 0.9539, 0.6846, 0.7996], ["O", 0.4083, 0.426, 0.7756], ["O", 0.536, 0.0205, 0.9138], ["O", 0.1145, 0.7456, 0.7304], ["O", 0.3486, 0.5284, 0.2743], ["O", 0.6584, 0.7165, 0.4832], ["O", 0.9828, 0.6224, 0.3751], ["O", 0.6621, 0.0613, 0.7565], ["O", 0.1031, 0.016, 0.8706], ["La", 0.1367, 0.9341, 0.7997], ["La", 0.7356, 0.358, 0.6692], ["O", 0.4735, 0.7667, 0.5562], ["B", 0.5302, 0.9156, 0.8927], ["O", 0.9139, 0.511, 0.7368], ["O", 0.3472, 0.1929, 0.5968], ["O", 0.5401, 0.8456, 0.2351], ["O", 0.1039, 0.8451, 0.5888], ["O", 0.2723, 0.9384, 0.3992], ["O", 0.3226, 0.9099, 0.2476], ["O", 0.5392, 0.2612, 0.7634], ["La", 0.0098, 0.195, 0.3895], ["O", 0.4098, 0.1523, 0.265], ["La", 0.0027, 0.8601, 0.3951], ["O", 0.1767, 0.3665, 0.8073], ["O", 0.2396, 0.2922, 0.6488], ["La", 0.6713, 0.9452, 0.4907], ["B", 0.0619, 0.6472, 0.3321], ["La", 0.3121, 0.8714, 0.5485], ["O", 0.3362, 0.395, 0.3457], ["B", 0.2617, 0.422, 0.3087], ["B", 0.437, 0.1722, 0.7302], ["La", 0.7273, 0.8848, 0.7908], ["O", 0.8889, 0.1182, 0.8218], ["O", 0.8578, 0.1827, 0.4647], ["B", 0.257, 0.2452, 0.6024], ["B", 0.8715, 0.5778, 0.274], ["O", 0.6478, 0.5275, 0.6953], ["La", 0.7934, 0.7122, 0.6439], ["O", 0.967, 0.4302, 0.4549], ["O", 0.7709, 0.0477, 0.2447], ["O", 0.5782, 0.7177, 0.3723], ["La", 0.8988, 0.546, 0.531], ["O", 0.5707, 0.7358, 0.6362], ["La", 0.1168, 0.6057, 0.6584], ["La", 0.7633, 0.3754, 0.3954], ["O", 0.295, 0.109, 0.7401], ["B", 0.6381, 0.6278, 0.5234], ["B", 0.3189, 0.4337, 0.8095], ["B", 0.93, 0.3132, 0.4861], ["B", 0.9923, 0.6463, 0.7559], ["B", 0.2195, 0.1268, 0.4703], ["O", 0.1904, 0.6595, 0.3336], ["O", 0.0389, 0.489, 0.2216], ["La", 0.5838, 0.561, 0.3051], ["O", 0.6991, 0.1262, 0.6219], ["O", 0.2083, 0.5351, 0.7245], ["O", 0.9701, 0.3396, 0.5369], ["O", 0.2844, 0.5305, 0.4492], ["O", 0.9004, 0.8779, 0.7289], ["La", 0.3558, 0.179, 0.3614], ["La", 0.9882, 0.3077, 0.755], ["O", 0.7019, 0.4268, 0.4745], ["O", 0.6663, 0.6783, 0.8233], ["O", 0.4977, 0.7593, 0.743], ["O", 0.3288, 0.5917, 0.6167], ["O", 0.9824, 0.9747, 0.6469], ["O", 0.0013, 0.752, 0.4749], ["H", 0.0309, 0.4671, 0.1857], ["H", 0.3183, 0.1244, 0.2507], ["H", 0.5906, 0.8144, 0.2135], ["H", 0.865, 0.7209, 0.2287], ["H", 0.8193, 0.3916, 0.864], ["H", 0.9643, 0.1337, 0.8448], ["H", 0.106, 0.0389, 0.9061], ["H", 0.4848, 0.5945, 0.8433]]}, "structure_after_r2scan": {"lattice_angstrom": [[10.97, 0.0, 0.0], [-5.485, 9.5, 0.0], [0.0, 0.0, 26.205]], "sites_fractional": [["W", 0.1897, 0.6819, 0.0544], ["S", 0.856, 0.3489, 0.9944], ["S", 0.8554, 0.3479, 0.1138], ["W", 0.3567, 0.0161, 0.0546], ["S", 0.0229, 0.6826, 0.9946], ["S", 0.0233, 0.6822, 0.1145], ["W", 0.19, 0.1828, 0.0546], ["S", 0.8572, 0.8497, 0.9946], ["S", 0.8566, 0.8491, 0.1147], ["W", 0.3573, 0.5161, 0.0538], ["S", 0.0233, 0.1823, 0.9946], ["S", 0.0235, 0.1834, 0.1146], ["W", 0.5234, 0.8489, 0.0541], ["S", 0.1899, 0.5158, 0.9941], ["S", 0.1921, 0.5162, 0.1137], ["W", 0.5232, 0.3497, 0.055], ["S", 0.1899, 0.0159, 0.9947], ["S", 0.1901, 0.0161, 0.1145], ["W", 0.6904, 0.6829, 0.0544], ["S", 0.3569, 0.3487, 0.9945], ["S", 0.3564, 0.35, 0.1145], ["W", 0.857, 0.0159, 0.0549], ["S", 0.5242, 0.6828, 0.9941], ["S", 0.5233, 0.6825, 0.1141], ["W", 0.6887, 0.1819, 0.0542], ["S", 0.3551, 0.8482, 0.9949], ["S", 0.357, 0.8487, 0.1141], ["W", 0.8562, 0.5158, 0.0544], ["S", 0.5227, 0.1845, 0.9952], ["S", 0.523, 0.1822, 0.1148], ["W", 0.0232, 0.8493, 0.0547], ["S", 0.6896, 0.5158, 0.9946], ["S", 0.6903, 0.5165, 0.1146], ["W", 0.0236, 0.3493, 0.0543], ["S", 0.6916, 0.016, 0.9949], ["S", 0.689, 0.0153, 0.1142], ["B", 0.3877, 0.9945, 0.2532], ["La", 0.2236, 0.9837, 0.6627], ["O", 0.8306, 0.978, 0.5556], ["O", 0.1602, 0.6253, 0.5338], ["O", 0.4732, 0.1292, 0.6904], ["O", 0.3643, 0.9308, 0.8026], ["B", 0.6484, 0.1635, 0.5834], ["B", 0.4716, 0.7109, 0.6046], ["O", 0.1485, 0.1987, 0.5617], ["O", 0.4006, 0.5532, 0.8562], ["La", 0.8856, 0.2739, 0.2728], ["O", 0.6767, 0.3016, 0.5852], ["O", 0.0816, 0.0561, 0.4599], ["B", 0.9501, 0.9854, 0.7047], ["O", 0.7779, 0.427, 0.2881], ["O", 0.5296, 0.0428, 0.261], ["La", 0.409, 0.5133, 0.6925], ["O", 0.3359, 0.8573, 0.6437], ["O", 0.7339, 0.6406, 0.5601], ["La", 0.2339, 0.46, 0.5426], ["O", 0.5579, 0.8569, 0.8655], ["La", 0.4889, 0.2592, 0.5268], ["O", 0.1269, 0.3577, 0.3017], ["O", 0.7906, 0.9009, 0.4074], ["La", 0.9995, 0.9177, 0.5372], ["O", 0.0056, 0.639, 0.2889], ["La", 0.3347, 0.7084, 0.7982], ["La", 0.6828, 0.5183, 0.7903], ["O", 0.4886, 0.4901, 0.5325], ["O", 0.9625, 0.3543, 0.6691], ["O", 0.8099, 0.6294, 0.2451], ["O", 0.5005, 0.1027, 0.4177], ["O", 0.2629, 0.0428, 0.5057], ["O", 0.564, 0.0775, 0.5452], ["La", 0.9438, 0.1673, 0.6175], ["La", 0.609, 0.1398, 0.8166], ["O", 0.5711, 0.3955, 0.3711], ["La", 0.552, 0.9485, 0.6868], ["La", 0.467, 0.5016, 0.4341], ["O", 0.9527, 0.1052, 0.7192], ["La", 0.2446, 0.6422, 0.2554], ["B", 0.6042, 0.9752, 0.2472], ["B", 0.39, 0.9675, 0.4269], ["O", 0.3224, 0.2391, 0.4509], ["O", 0.8654, 0.2442, 0.3561], ["O", 0.7185, 0.3711, 0.8499], ["O", 0.3982, 0.8729, 0.46], ["B", 0.7167, 0.788, 0.3756], ["O", 0.1109, 0.0687, 0.3566], ["O", 0.8837, 0.5557, 0.6297], ["La", 0.1668, 0.6483, 0.4396], ["O", 0.791, 0.7479, 0.3425], ["O", 0.021, 0.6875, 0.8067], ["O", 0.4218, 0.4528, 0.779], ["O", 0.5179, 0.035, 0.9092], ["O", 0.0917, 0.7534, 0.7207], ["O", 0.3668, 0.5181, 0.2763], ["O", 0.6413, 0.6968, 0.4868], ["O", 0.9665, 0.6029, 0.3792], ["O", 0.7091, 0.133, 0.7428], ["O", 0.0335, 0.0025, 0.8562], ["La", 0.1511, 0.9346, 0.8014], ["La", 0.7339, 0.3433, 0.6769], ["O", 0.4879, 0.7781, 0.5595], ["B", 0.533, 0.9366, 0.8927], ["O", 0.9112, 0.5126, 0.7416], ["O", 0.3335, 0.1837, 0.6055], ["O", 0.5222, 0.8282, 0.2373], ["O", 0.0973, 0.8294, 0.5935], ["O", 0.2619, 0.9232, 0.4011], ["O", 0.2903, 0.8679, 0.2384], ["O", 0.5374, 0.2679, 0.765], ["La", 0.0341, 0.2086, 0.3946], ["O", 0.3513, 0.0995, 0.2655], ["La", 0.9961, 0.8485, 0.3992], ["O", 0.1937, 0.3997, 0.8123], ["O", 0.2307, 0.318, 0.6391], ["La", 0.6696, 0.933, 0.4944], ["B", 0.0495, 0.6238, 0.3382], ["La", 0.3125, 0.8622, 0.5515], ["O", 0.323, 0.3761, 0.3495], ["B", 0.2681, 0.4135, 0.3088], ["B", 0.4321, 0.1745, 0.7331], ["La", 0.7618, 0.9028, 0.8013], ["O", 0.8521, 0.1535, 0.8311], ["O", 0.8556, 0.1749, 0.4668], ["B", 0.2411, 0.2333, 0.6028], ["B", 0.8643, 0.5599, 0.2749], ["O", 0.6444, 0.527, 0.6976], ["La", 0.7997, 0.7065, 0.6476], ["O", 0.9515, 0.4206, 0.4628], ["O", 0.7426, 0.0437, 0.2434], ["O", 0.5724, 0.6936, 0.3751], ["La", 0.8863, 0.5354, 0.5362], ["O", 0.575, 0.7392, 0.641], ["La", 0.1178, 0.6069, 0.6567], ["La", 0.7418, 0.3353, 0.4051], ["O", 0.2904, 0.1203, 0.7422], ["B", 0.6229, 0.6123, 0.528], ["B", 0.3345, 0.4546, 0.8155], ["B", 0.9218, 0.3009, 0.4918], ["B", 0.0071, 0.6497, 0.7566], ["B", 0.2217, 0.1121, 0.4723], ["O", 0.1806, 0.6408, 0.3417], ["O", 0.0374, 0.4689, 0.2156], ["La", 0.5896, 0.5428, 0.3089], ["O", 0.7, 0.12, 0.6232], ["O", 0.2298, 0.5637, 0.7256], ["O", 0.9602, 0.3216, 0.5426], ["O", 0.2561, 0.4917, 0.4543], ["O", 0.9089, 0.8721, 0.7373], ["La", 0.3499, 0.1619, 0.3624], ["La", 0.9978, 0.3198, 0.7567], ["O", 0.6835, 0.4077, 0.4796], ["O", 0.6933, 0.6948, 0.8308], ["O", 0.5385, 0.7986, 0.7536], ["O", 0.3363, 0.6011, 0.6176], ["O", 0.9808, 0.9705, 0.6541], ["O", 0.0006, 0.7423, 0.4789], ["H", 0.9919, 0.4895, 0.1882], ["H", 0.2543, 0.0632, 0.2556], ["H", 0.5857, 0.7989, 0.2243], ["H", 0.8745, 0.7293, 0.2425], ["H", 0.7906, 0.4124, 0.8756], ["H", 0.924, 0.1672, 0.8556], ["H", 0.0508, 0.0396, 0.8903], ["H", 0.5044, 0.6025, 0.8534]]}, "definitions": "The barrier for holes is the channel's valence edge less the insulator's, and that for electrons is the insulator's conduction edge less the channel's. By our own rule, the glass's valence edge passes over one filled level for every 20 anions, which in oxides usually puts it 0.2 to 0.7 eV under the highest, and with nitrogen can put it further. Its conduction edge passes over up to as many empty levels that are spread over fewer than ten atoms.", "run_times": ["r²SCAN and HSE06 on the channel in our DFT code, 2 runs (3 to 12 atoms): 22 to 28 s each on 16 vCPUs (AMD EPYC, Intel Xeon).", "melt, quench and vibrations of the glass with PET-MAD, 6 runs (100 atoms): 2,052 to 2,520 s each on 4 vCPUs (AMD EPYC).", "r²SCAN relaxation of the glass in our DFT code, 6 runs (100 atoms): 241 to 827 s each on 16 vCPUs (AMD EPYC).", "levels of the glass in our DFT code, once with HSE06 and twice with dielectric-dependent PBE0, 6 runs (100 atoms): 228 to 467 s each on 16 vCPUs (AMD EPYC).", "melt and quench of the film with PET-MAD, 16 runs (127 atoms): 1,413 to 3,578 s each on 4 vCPUs (AMD EPYC).", "relaxation of the sheet on the film with PET-MAD and D3, 16 runs (163 atoms): 256 to 746 s each on 4 vCPUs (AMD EPYC, Intel Xeon).", "r²SCAN+rVV10 relaxation of the stack in our DFT code, 16 runs (163 atoms): 65 to 200 s each on 16 vCPUs (AMD EPYC)."]}